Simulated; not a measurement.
{"formula": "Rb3NaCd2F9", "space_group": "P-3m1", "property": "magnetic ordering temperature, exchange couplings and magnons", "method": {"name": "r²SCAN linear response, with a classical Monte Carlo", "program": "The DFT code and UppASD 6.0.2"}, "notes": ["These values belong to the calculated collinear order, which may well not be the real one, and another order would have others.", "The spins are turned slightly, with all the electrons free to relax, and the energy is mapped on E = −Σ J e·e over pairs of unit vectors, so a positive J favours parallel spins.", "The Curie–Weiss temperature is much rougher than an ordering temperature, and can have the wrong sign where couplings compete.", "A coupling's neighbours are the number of such pairs that an atom of its first site has, on average.", "An element's sites are numbered as they come in the structure.", "The remaining notes are on the crystal's structure and ground state.", "Without a U, r²SCAN can turn an insulating oxide or halide with moments into a metal.", "r²SCAN can give a metal moments that are too large, or that the real one lacks, and can choose the wrong order."], "caution": "Some of these results are doubtful; see the notes after them.", "structure": {"cell": {"a": 6.16, "c": 7.585}, "sites": [["Rb", "1a", 0, 0, 0], ["Rb", "2d", "1/3", "2/3", 0.3494], ["Na", "1b", 0, 0, 0.5], ["Cd", "2d", "1/3", "2/3", 0.8325], ["F", "3e", 0.5, 0, 0], ["F", "6i", 0.1682, 0.8318, 0.6745]], "relaxed_in": "r²SCAN", "starting_structure": "a calculated one from the Alexandria database"}, "values": {"curie_temperature_K": 89, "mean_field_temperature_K": 212, "curie_weiss_temperature_K": 209, "model_keeps_the_order": true, "magnon_bandwidth_meV": 1550, "spin_wave_stiffness_meV_Å2": 470, "exchange_stiffness_pJ_per_m": 0.75, "mean_spins_with_what_they_induce_μB": {"Cd": 0.18, "F1": 0.08, "F2": 0.07}, "chief_couplings": [{"pair": "Cd–F2", "distance_Å": 2.13, "neighbours": 3, "J_meV": 13.0}, {"pair": "Cd–F2", "distance_Å": 6.5, "neighbours": 3, "J_meV": 2.1}, {"pair": "Cd–F1", "distance_Å": 2.19, "neighbours": 3, "J_meV": 12.7}, {"pair": "F1–F2", "distance_Å": 3.04, "neighbours": 4, "J_meV": 0.37}, {"pair": "F1–F2", "distance_Å": 4.32, "neighbours": 2, "J_meV": 7.0}, {"pair": "F2–F2", "distance_Å": 3.05, "neighbours": 2, "J_meV": 0.42}, {"pair": "F2–F2", "distance_Å": 3.11, "neighbours": 2, "J_meV": 0.7}, {"pair": "F2–F2", "distance_Å": 3.2, "neighbours": 2, "J_meV": 0.21}, {"pair": "F2–F2", "distance_Å": 8.63, "neighbours": 1, "J_meV": 0.9}, {"pair": "F1–F1", "distance_Å": 3.08, "neighbours": 4, "J_meV": 0.35}, {"pair": "Cd–Cd", "distance_Å": 4.37, "neighbours": 3, "J_meV": 4.7}]}, "ground_state": {"method": "r²SCAN", "program": "dft", "energy_above_hull_meV_per_atom": 0, "magnetic_order": "ferromagnetic", "kind_of_order_is_decided_in_this_method": false}, "notes_on_the_results": {"notes": ["No d or f shell in it has a moment of over 0.25 μB, so the model takes the atoms with the largest moments for its spins. Such moments needn't act as rigid spins, so its temperatures may be far off.", "An oxide or a halide without a gap is often a false metal, whose couplings can be far from the real crystal's.", "In this calculation it is a metal.", "All of one atom's couplings add up to: Cd +98.8, F1 +42.4, F2 +27.5 meV. The model fades them out between 12 and 24 Å, and each sum is of the faded ones, though the chief couplings are given whole.", "In the model this order is stable against every small turn, so no spiral, canting or other order lies lower.", "Moments this small change their size as they turn, which the model leaves out, so the temperatures may be wrong by a factor of two or more.", "The magnons are from linear spin-wave theory without anisotropy. Their stiffness is the geometric mean of three principal values that run from 150 to 830 meV Å². The higher magnons would be broadened by the electrons' spin flips. The model holds these small moments at a fixed size, so its magnons may be far off.", "The response is on a k-mesh of 448 points, with a smearing of 0.1 eV.", "A metal's distant couplings converge slowly. In our test on 142 metals of up to 16 atoms, by the force theorem, a k-mesh 1.5 times as fine, with the couplings faded out by 36 Å, changed the mean-field temperature by a median 1%. It changed those stiffnesses and magnon speeds that we would give as values by a median 3%, and one in ten by over 14%, and it reversed the order's stability against small turns in 9 of the metals.", "The remaining notes are on the crystal's structure and ground state.", "The magnetic order is undecided, since a rougher run with opposed spins, which are slight within the atomic spheres, ended near or below parallel spins and wasn't followed up.", "The ground state's Fermi level lies about 0.2 eV below a gap of about 5.1 eV, with 1 hole between them for every 15 atoms."]}, "run_times": {"this_property": ["r²SCAN single point (15 atoms, 72 k-points, spin-polarised, light settings): 16 s on 4 vCPUs (Intel Xeon).", "r²SCAN single point with exchange couplings (15 atoms, 448 k-points, spin-polarised): 9.5 min on 16 vCPUs (Intel Xeon).", "UppASD, classical Heisenberg Monte Carlo temperature scan with the model's ground state and spin waves (11 spins and 14,118 couplings per cell, supercells of some thousands of spins): 10 min on 2 vCPUs (AMD EPYC).", "Together these used 2.9 vCPU-hours."]}}